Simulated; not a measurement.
{"formula": "Y3MoO7", "space_group": "C222_1", "property": "refractive index and optical absorption", "method": {"name": "r²SCAN+U by independent particles, moved to HSE06's gap, without excitons, local fields, phonons or spin–orbit coupling", "program": "dft", "known_error": "We have no test on magnets, and in our tests on 54 other crystals with direct gaps over 1.2 eV, it missed the refractive index measured below the gap by 3% on average."}, "notes": ["In a magnet one shift for all transitions is crude, and those within an ion's own shell, which colour many such crystals, are missing.", "The onsets share the error of HSE06's gap. In our one test on a magnet of a 4d or 5d metal HSE06's gap was about 2 eV wider than the measured one, and in 44 magnetic insulators of 3d metals it missed by 0.7 eV on average.", "The remaining notes are on the crystal's structure and ground state.", "The gap in r²SCAN+U may be too narrow, but a U on Mo or W can also open a gap in a crystal that is really a metal.", "r²SCAN+U can choose the wrong magnetic order, or give one to a crystal that really has none.", "A U can give moments to a compound with one d electron that really has none, as it does the metal SrVO₃, and VO₂, whose ions really pair."], "caution": "Some of these results are doubtful; see the notes after them.", "values": {"refractive_index_at_long_wavelengths": 2.18, "electronic_permittivity": 4.75, "refractive_index_at_589_nm": 2.17, "refractive_index_at_589_nm_by_polarisation": {"along a": 2.26, "along b": 2.19, "along c": 2.06}, "birefringence_at_long_wavelengths": 0.094, "birefringence_at_589_nm": 0.196, "abbe_number": null, "onset_of_direct_absorption_at_1_per_μm_eV": 1.93, "onset_above_band_gap_eV": 0.6, "onset_of_direct_absorption_at_10_per_μm_eV": 3.57, "direct_absorption_at_589_nm_per_μm": 3.3, "efficiency_of_an_ideal_solar_cell_0.5_μm_thick_by_direct_absorption_percent": 11.1}, "structure": {"cell": {"a": 7.443, "b": 10.436, "c": 7.407}, "sites": [["Y", "4a", 0.0246, 0, 0], ["Y", "8c", 0.2321, 0.2675, 0.7545], ["Mo", "4a", 0.5017, 0, 0], ["O", "4b", 0, 0.1307, 0.25], ["O", "4b", 0, 0.5727, 0.25], ["O", "4b", 0, 0.8631, 0.25], ["O", "8c", 0.1873, 0.375, 0.0353], ["O", "8c", 0.2027, 0.3783, 0.4737]], "relaxed_in": "r²SCAN+U (U = 2.7 eV on Mo)", "starting_structure": "a calculated one from the Alexandria database"}, "ground_state": {"method": "r²SCAN+U", "program": "dft", "energy_above_hull_meV_per_atom": 1, "magnetic_order": "ferromagnetic", "kind_of_order_is_decided_in_this_method": false}, "notes_on_the_results": {"notes": ["Every transition is moved up by 0.28 eV, which makes the least direct gap 1.40 eV, as in HSE06. The band gap in HSE06 is 1.33 eV, and without phonons nothing is absorbed between the two.", "The transition across r²SCAN+U's least direct gap, at Γ, is forbidden or nearly so: its Kane energy 2|p|²/m is under 0.01 eV. The first transition at that point whose mean Kane energy is 1 eV or more lies 2.15 eV higher.", "Direct absorption that is under 1 per μm, but can still matter in a thick piece, begins at the least direct gap of 1.40 eV.", "The polarisations' onsets lie close together: their spread, from where one reaches 1 per μm to where all do, is 0.08 eV.", "Up to 8 eV, the mean ε₂, smoothed, has peaks of 0.47 at 2.1 eV and 3.1 at 4.3 eV.", "Light of 589 nm lies above the direct gap, so the index there is the real part of a complex one, which we haven't tested and which can change fast with the wavelength. The mean index doesn't rise from 656 nm to 486, where it is 2.33 and 2.28, so it has no Abbe number.", "Sunlight (AM1.5G) offers 35.2 mA/cm² above the band gap of 1.33 eV, of which a film 500 nm thick on a mirror, with no reflection at its front, absorbs 12.0. With only the radiative loss of a perfect absorber with that gap, a film's efficiency would be 11.1%.", "HSE06 can hold up moments and open a false gap in a compound of a 4d or 5d metal that is really a metal, as many ruthenates and molybdates are.", "The remaining notes are on the crystal's structure and ground state.", "The magnetic order is undecided, since the lowest states are too close to rank with confidence.", "The gap depends on the order: in r²SCAN+U and on the same k-points, another state, with opposed spins and no net moment, has a gap that is 0.17 eV wider."]}, "run_times": {"this_property": ["HSE06 single point with band energies, 2 runs (22 atoms, 36 k-points, bands at 1 k-point, spin-polarised): 2.3 to 2.6 min each on 16 vCPUs (AMD EPYC).", "PBEsol+U single point, 2 runs (22 atoms, 8 k-points, spin-polarised): 8 to 9 s each on 4 vCPUs (AMD EPYC).", "PBEsol+U search for the lowest filling of the orbitals (22 atoms, 8 k-points, spin-polarised, light settings): 57 s on 4 vCPUs (AMD EPYC).", "r²SCAN+U single point with independent-particle optics, 2 runs (22 atoms, 192 k-points, spin-polarised): 2.6 min (1 k-point for the optics, 69 empty bands) and 21 min (104 empty bands) on 16 vCPUs.", "Together these used 7.6 vCPU-hours."]}}